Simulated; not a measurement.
{"formula": "La6FeSn2", "space_group": "P-62m", "property": "magnetic ground state among collinear orders", "method": {"name": "r²SCAN", "program": "dft", "known_error": "On metals of V to Ni other than oxides and halides in our tests, it told rightly whether a magnet has a net moment or is an antiferromagnet in 82 of 96, made strong magnets' net moments 14% too large on average, and gave moments to 13 of 22 that have no magnetic order. Its competing phases and elements may have used any of our builds. Put on one zero, their energies agreed within 0.13 meV per atom in nine of ten, but about one magnetic run in fifty ended in another state."}, "notes": ["The moments are spins alone, and a site's is that within a sphere whose radius is about 0.4 of its atom's shortest bond.", "A label such as La1 counts that element's sites, in the structure's order.", "The values with spin–orbit coupling rest on a further run, with no atom moved and the spins started along c. All the others leave it out.", "r²SCAN puts the magnetic metals Cr, Fe and Co too low in energy beside many of their compounds, so one that has been made can seem unstable, most of all where that element is among its competing phases.", "Plain r²SCAN's moments in the antiferromagnetic metals that we tested were about right where the measured ones are large, but 1 to 2 μB too high where those are about 2 μB or less. Plain r²SCAN also gives moments, small or large, to many metals that have no magnetic order."], "caution": "Some of these results are doubtful; see the notes after them.", "values": {"magnetic_order": "antiferromagnetic", "kind_of_order_is_decided_in_this_method": true, "net_moment_μB_per_formula_unit": 0.0, "site_moments_μB": {"La1": [0.17, -0.17, 0.11, -0.11], "Fe": [2.87, -2.87]}, "with_spin_orbit": {"sizes_of_spin_moments_μB": {"La": {"from": 0.0, "to": 0.17}, "Fe": 2.87}}, "without_it_on_the_same_k_points": {"sizes_of_spin_moments_μB": {"La": {"from": 0.0, "to": 0.17}, "Fe": 2.87}}, "list_of_orders": [{"order": "the ground state's order (spins opposed in all of the Fe–Fe pairs at 4.65 Å and 2/3 at 8.42 Å)", "energy_meV_per_magnetic_atom": -207}, {"order": "spins opposed in all of the Fe–Fe pairs at 4.65 Å and none at 8.42 Å", "energy_meV_per_magnetic_atom": -173}, {"order": "spins opposed in none of the Fe–Fe pairs at 4.65 Å and 2/3 at 8.42 Å", "energy_meV_per_magnetic_atom": -28}, {"order": "parallel spins", "energy_meV_per_magnetic_atom": 0}]}, "structure": {"cell": {"a": 8.332, "c": 4.758}, "sites": [["La", "3f", 0.4219, 0, 0], ["La", "3g", 0.7815, 0, 0.5], ["Fe", "1a", 0, 0, 0], ["Sn", "2d", "1/3", "2/3", 0.5]], "relaxed_in": "r²SCAN", "starting_structure": "a calculated one from the Alexandria database"}, "ground_state": {"method": "r²SCAN", "program": "dft", "energy_above_hull_meV_per_atom": 27}, "notes_on_the_results": {"notes": ["By their coarse meshes of k-points, the list's energies can be several meV off.", "Spins are opposed in all of the Fe–Fe pairs at 4.76 Å. The spins form alternating (101) layers, 4.0 Å apart.", "This is the lowest state found from five collinear starts. The list's distances and energies, per Fe, are from rougher runs with fewer k-points, on the structure relaxed from parallel spins. With the two compared states relaxed and with the full k-points, this state lies 248 meV per Fe below parallel spins. The list leaves out the state without moments, which lies at +613.", "In its magnetic order, a distortion shifts atoms by up to 0.01 Å, which is averaged out in the structure that is given."]}}